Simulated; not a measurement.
{"formula": "Y2UAs3", "space_group": "I4/mmm", "property": "orbital make-up of the electronic states", "method": {"name": "r²SCAN, with Löwdin's projections of the states", "program": "our DFT code", "known_error": "In our tests on 61 crystals, our DFT code and VASP agreed within 0.05 eV on a centre and 1 point on a share nine times in ten, but another choice of orbitals often changes a share by 10 to 60% of itself, and typically moves a centre by 0.1 eV, or by 0.3 for an early metal's d and 0.7 for a metal's p."}, "notes": ["Our DFT code projects the states on free atoms' orbitals, made orthogonal by Löwdin's method, and our own script averages over energy, so counts and shares are approximate.", "A shell's centre is the mean energy of the middle 80% of its filled states, over all its element's atoms, and its marks are the means around their 10% and 90% points. Its count includes its share of the bonds, so a formally empty shell has one too.", "Energies are from the Fermi level, and states are counted down to −12 eV, or −17 for Y 4d, U 6d, As 4s and As 4p. A shell may have gaps between its marks, so its centre is a mean and needn't be a level. Weight in a distant band can pull a mark far out, and the centre too.", "In reality the 5f states of U are much changed by spin–orbit coupling and by correlation, which are left out, so their figures are only a rough guide.", "Densities of states are of both spins, and are converged to about 5%, except beside narrow peaks and in dips. Those at the Fermi level are averaged over about 0.1 eV, so beside a steep edge they take in its tail.", "The rest of the states lies in shells that aren't named, such as most elements' outer s, or in no orbital, as between the atoms. Most metals' empty p shells aren't projected on, so their neighbours' counts and shares take in part of that weight.", "The d shells of Y and U are wide enough to take in part of the neighbours' states, so their weight in the filled states and at the Fermi level can be too high.", "The remaining notes are on the crystal's structure and ground state.", "A partly filled 5f shell has several states in r²SCAN, and a calculation can end in one that is up to 0.1 eV per atom above the lowest, with another gap and another ranking of the magnetic orders. In our tests, r²SCAN's volumes for metals with moments on uranium ran from 4% too small to 7% too large.", "DFT can miss strong correlation in the 5f bands of uranium, so the real states at the Fermi level may be quite different.", "r²SCAN can give a metal moments that are too large, or that the real one lacks, and can choose the wrong order."], "caution": "The crystal's structure or ground state is in some doubt; see the notes after the results.", "structure": {"cell": {"a": 4.139, "c": 17.478}, "sites": [["Y", "4e", 0, 0, 0.3326], ["U", "2a", 0, 0, 0], ["As", "2b", 0, 0, 0.5], ["As", "4e", 0, 0, 0.1665]], "relaxed_in": "r²SCAN", "starting_structure": "a calculated one from the Alexandria database"}, "values": {"filled_shells": {"Y 4d": {"electrons_per_atom": 1.9, "centre_eV": null, "lower_mark_eV": null, "upper_mark_eV": -1.1}, "U 6d": {"electrons_per_atom": 2.5, "centre_eV": null, "lower_mark_eV": null, "upper_mark_eV": -1.0}, "U 5f": {"electrons_per_atom": 2.9, "centre_eV": -0.68, "lower_mark_eV": -2.3, "upper_mark_eV": -0.2}, "As 4s": {"electrons_per_atom": 1.5, "centre_eV": -10.71, "lower_mark_eV": -11.2, "upper_mark_eV": -10.0}, "As 4p": {"electrons_per_atom": 3.8, "centre_eV": -2.71, "lower_mark_eV": -4.0, "upper_mark_eV": -1.7}}, "states_at_the_fermi_level_per_eV_per_atom": 0.29, "mean_states_per_eV_per_atom_in_ranges_from_the_fermi_level": {"−1.5 to 0 eV": 0.42, "−0.3 to 0 eV": 0.37, "0 to 0.3 eV": 0.25, "0 to 1.5 eV": 0.72}, "shares_at_the_fermi_level_percent": {"U 5f": 52, "Y 4d": 25, "U 6d": 12, "As 4p": 9, "the rest": 1}, "states_at_the_fermi_level_per_eV_per_atom_of_its_element": {"Y 4d": 0.22, "U 6d": 0.2, "U 5f": 0.92, "As 4s": 0.001, "As 4p": 0.055}}, "ground_state": {"method": "r²SCAN", "program": "our DFT code", "energy_above_hull_meV_per_atom": 11, "magnetic_order": "ferromagnetic", "kind_of_order_is_decided_in_this_method": false}, "notes_on_the_results": {"notes": ["Part of Y 4d lies far down, among the s bands, which pull its lower mark down to −9.0 eV, and can pull its centre too, which comes out at −3.02 eV, so neither is given as a value.", "Part of U 6d lies far down, among the s bands, which pull its lower mark down to −10.3 eV, and can pull its centre too, which comes out at −3.49 eV, so neither is given as a value.", "Within 1.5 eV of the Fermi level the density of states, per eV and atom and averaged over about 0.1 eV, is highest (1.35) at −0.50 eV. It stays above half of that from −0.62 to −0.33 eV. Within 1.5 eV of the Fermi level it is lowest (0.078) at −0.90 eV.", "The remaining notes are on the crystal's structure and ground state.", "The ground state's moments on uranium are the spins alone, without the orbital moments that spin–orbit coupling brings. The real moments on uranium, and their order, may be quite different, and in many such metals they vanish.", "The magnetic order is undecided, since an order that lay near or below parallel spins in rougher runs has no final run on this structure."]}, "run_times": {"this_property": ["Our DFT code, r²SCAN single point with density of states (12 atoms, 294 k-points, 1,584-point k-mesh for the density of states, spin-polarised): 2.6 min on 16 vCPUs (Intel Xeon)."]}}